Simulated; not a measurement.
{"guest": "S", "face": "Co(0001)", "about": "S in place of Co, from the face inwards. That bears on whether it gathers at the face of a growing film of Co, or is buried in it.", "method": "Plane-wave PAW DFT in VASP 6.6.1, with its usual datasets at 450 eV. rev-vdW-DF2 made the structures, from the proposals of the learned potential PET-MAD. RPBE, BEEF-vdW and r²SCAN+rVV10 are single points on those, with all lengths scaled to each one's own lattice. The face is an ideal one, in a small cell with no other defect, and energies are electronic unless they say otherwise. The slab is Co54, 10.0 Å thick with its lowest 18 atoms held, in a cell of 0.48 nm² by 23.5 Å. Its k-mesh is 3×3 for structures and 5×5 for energies, which are extrapolated from a Gaussian smearing of 0.2 eV, and have a dipole correction. The slab is a ferromagnet in every run, and rev-vdW-DF2's nonlocal term has its form for spin. Against rev-vdW-DF2's, lengths are +1.7% in RPBE, +1.2% in BEEF-vdW, -0.2% in r²SCAN+rVV10. The guest is counted from H2S less H2, in the gas, and the atom that it replaces from ferromagnetic solid Co.", "search": "One Co atom was replaced in each of 3 of its planes. At each site, PET-MAD relaxed 32 starts up to 1.5 Å off the site, and DFT the lowest one or two that stayed within 2.4 Å of it and left the other atoms on theirs. Any structure in which whole planes of the film had slid was set aside, even if lower, since these values are for the unfaulted film. The guest may be lower between the atoms, on top of the face, or where a neighbour has filled the site, none of which is sought here, and nor is any barrier.", "known_errors": ["Our check against measurements, mostly quoted ones, had only lone atoms in pure metals, with no halogen and only two on a lattice site. It added the interstitials' zero-point energies. For the deepest H's energy against the enthalpy of solution in the bulk, in 14 cases (H), rev-vdW-DF2 was off by a mean 0.11 eV (24% of their mean size), and by 21% in the changes between them, which met our mark. The first figure is 42% in RPBE, 52% in BEEF-vdW and 23% in r²SCAN+rVV10. For the face's state against the deepest, beside the enthalpy of segregation, in 15 cases (C, S, Si and H), rev-vdW-DF2 was off by a mean 0.29 eV (23% of their mean size), and by 56% in the changes between them, which missed our mark. The first figure is 25% in RPBE, 25% in BEEF-vdW and 30% in r²SCAN+rVV10. Those on a lattice site were off by 0.70 eV (50%) and 0.75 eV (79%), against measurements that we had marked beforehand as weak.", "In random samples, the differences between a case's states and tops moved by a mean 0.01 eV (1% of their mean size) and at most 0.10 eV, in 174 cases, with two more k-points each way in rev-vdW-DF2. Lone atoms' formation energies then moved by a mean 0.01 eV (1% of their mean size) and at most 0.14 eV, in 171 cases. The Bader charges' grid wasn't tested.", "Our DFT code, a second code with its own datasets, differed on the energies between states and tops by a mean 0.02 eV (1% of their mean size) and at most 0.14 eV, in 122 cases, and in r²SCAN+rVV10 by a mean 0.02 eV (1% of their mean size) and at most 0.15 eV, in 122 cases. It didn't repeat the formation energies.", "On lattice sites, a larger slab moved those differences in rev-vdW-DF2 by a mean 0.11 eV (13% of their mean size) and at most 0.53 eV, in 18 cases, and the formation energies by a mean 0.09 eV (5% of their mean size) and at most 0.59 eV, in 20 cases.", "Between the atoms, a larger slab moved those differences in rev-vdW-DF2 by a mean 0.08 eV (4% of their mean size) and at most 0.37 eV, in 9 cases, and the formation energies by a mean 0.05 eV (4% of their mean size) and at most 0.20 eV, in 9 cases.", "With three times the starts, on the same potential, 1 of 119 states and 1 of 15 tops were new or over 0.05 eV lower."], "sites": [{"site_under_the_outermost_atoms_Å": 0.0, "the_guest_lies": "in the site", "formation_energy_eV": {"rev-vdW-DF2": -1.24, "RPBE": -0.6, "BEEF-vdW": -0.94, "r²SCAN+rVV10": -1.27, "range": "0.67 eV, 66% of their mean size", "signs": "agree"}, "energy_over_that_at_4.0_Å_eV": {"rev-vdW-DF2": -1.74, "RPBE": -1.76, "BEEF-vdW": -1.75, "r²SCAN+rVV10": -1.97, "range": "0.23 eV, 13% of their mean size", "signs": "agree"}, "in_rev-vdW-DF2": {"move_off_the_site_Å": 0.14, "height_over_the_clean_face's_outermost_atoms_Å": 0.14, "nearest_neighbours_Å": {"Co": [2.51, 2.51, 2.51, 2.51, 2.51, 2.51, 2.53, 2.53, 2.54]}, "bader_charge_e": -0.73, "largest_move_of_a_film_atom_Å": 0.04, "change_of_the_cell's_moment_μB": -1.2, "it_and_its_neighbours_Å": "S 0.00 0.00 0.14; Co -1.25 2.17 0.01; Co 1.25 2.17 0.01; Co 2.50 0.00 0.01; Co -1.25 -2.17 0.01; Co 1.25 -2.17 0.01; Co -2.51 0.00 0.01; Co 1.23 0.71 -1.96; Co -1.24 0.71 -1.96; Co 0.00 -1.43 -1.96"}}, {"site_under_the_outermost_atoms_Å": 1.9, "the_guest_lies": "in the site", "formation_energy_eV": {"rev-vdW-DF2": 0.72, "RPBE": 1.39, "BEEF-vdW": 1.05, "r²SCAN+rVV10": 0.86, "range": "0.67 eV, 67% of their mean size", "signs": "agree"}, "energy_over_that_at_4.0_Å_eV": {"rev-vdW-DF2": 0.22, "RPBE": 0.23, "BEEF-vdW": 0.24, "r²SCAN+rVV10": 0.16, "range": "0.08 eV, 38% of their mean size", "signs": "agree"}, "in_rev-vdW-DF2": {"move_off_the_site_Å": 0.18, "height_over_the_clean_face's_outermost_atoms_Å": -2.12, "nearest_neighbours_Å": {"Co": [2.35, 2.36, 2.36, 2.51, 2.51, 2.51, 2.51, 2.52, 2.52, 2.59, 2.59, 2.59]}, "bader_charge_e": -0.68, "largest_move_of_a_film_atom_Å": 0.05, "change_of_the_cell's_moment_μB": -1.7, "it_and_its_neighbours_Å": "S 0.00 0.00 -2.12; Co 1.25 -0.72 -3.98; Co 0.00 1.44 -3.98; Co -1.25 -0.73 -3.98; Co -1.26 2.16 -1.93; Co 1.26 2.16 -1.92; Co -2.50 0.00 -1.93; Co 2.51 0.00 -1.93; Co -1.25 -2.18 -1.92; Co 1.25 -2.18 -1.93; Co 0.00 1.44 0.03; Co 1.25 -0.72 0.03; Co -1.25 -0.72 0.03"}}, {"site_under_the_outermost_atoms_Å": 4.0, "the_guest_lies": "in the site", "formation_energy_eV": {"rev-vdW-DF2": 0.5, "RPBE": 1.16, "BEEF-vdW": 0.81, "r²SCAN+rVV10": 0.7, "range": "0.66 eV, 83% of their mean size", "signs": "agree"}, "in_rev-vdW-DF2": {"move_off_the_site_Å": 0.08, "height_over_the_clean_face's_outermost_atoms_Å": -4.05, "nearest_neighbours_Å": {"Co": [2.4, 2.4, 2.4, 2.49, 2.49, 2.5, 2.51, 2.52, 2.52, 2.58, 2.58, 2.59]}, "bader_charge_e": -0.69, "largest_move_of_a_film_atom_Å": 0.04, "change_of_the_cell's_moment_μB": -1.6, "it_and_its_neighbours_Å": "S 0.00 0.00 -4.05; Co -1.24 0.73 -5.97; Co 0.01 -1.44 -5.97; Co 1.26 0.72 -5.96; Co -2.49 0.00 -3.95; Co -1.24 -2.16 -3.95; Co -1.24 2.18 -3.95; Co 1.27 -2.16 -3.95; Co 1.26 2.18 -3.95; Co 2.52 0.00 -3.95; Co -1.23 0.72 -1.90; Co 0.01 -1.43 -1.90; Co 1.25 0.72 -1.90"}}], "run_times": ["rev-vdW-DF2 single points on a crystal at several volumes in VASP (2 atoms): 432 s on 16 vCPUs (AMD EPYC).", "RPBE single points on a crystal at several volumes in VASP (2 atoms): 76 s on 16 vCPUs (AMD EPYC).", "BEEF-vdW single points on a crystal at several volumes in VASP (2 atoms): 399 s on 16 vCPUs (AMD EPYC).", "r²SCAN+rVV10 single points on a crystal at several volumes in VASP (2 atoms): 214 s on 16 vCPUs (AMD EPYC).", "a search with the learned potential PET-MAD, 4 runs (54 atoms): 45 to 82 s each on 16 vCPUs (AMD EPYC).", "rev-vdW-DF2 relaxation of a slab in VASP, with the learned potential PET-MAD choosing the steps, 7 runs (54 atoms): 1,982 to 6,962 s each on 16 vCPUs (AMD EPYC, Intel Xeon).", "rev-vdW-DF2 single point on a slab in VASP, with Bader's charges by critic2, 4 runs (54 atoms): 1,948 to 6,127 s each on 16 vCPUs (AMD EPYC).", "RPBE, BEEF-vdW and r²SCAN+rVV10 single points on a slab in VASP, 4 runs (54 atoms): 6,927 to 9,164 s each on 16 vCPUs (AMD EPYC, Intel Xeon).", "rev-vdW-DF2 relaxation of a molecule, and its single points in four functionals, in VASP, 2 runs (2 to 3 atoms): 132 to 206 s each on 16 vCPUs (AMD EPYC)."]}